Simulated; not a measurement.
{"material": "amorphous Lu₀.₇Si₀.₃O₁.₆₅ on GaN", "family": "amorphous insulators on GaN and silicon carbide", "design": {"channel": "GaN", "host": "Lu", "guest": "Si", "share": 0.3, "nitrogen": 0}, "what": "one cell of amorphous Lu₀.₇Si₀.₃O₁.₆₅", "formula": "Lu28O66Si12", "method": "Quenched from the melt with the learned potential PET-MAD, which also gave the vibrations, and relaxed with its cell in r²SCAN (our DFT code). The gap with vibrations is from one snapshot, so its difference from the gap at rest is noisy. A gap is at Γ. It passes over one filled level for every 20 anions, and up to as many empty ones that are spread over fewer than ten atoms. The optical permittivity is from r²SCAN in VASP.", "check_against_measurements": {"summary": "Barriers for holes were compared with 18 photoemission values from three groups, mostly of simple oxides on GaN. A change of insulator within one group's values was 0.63 eV off, against 1.03 eV for predicting no change, but among the metal oxides alone it was hardly better than predicting no change. Barriers for electrons failed the same check (1.6 eV off, no better than no change), and oxynitrides, the interface's own dipole and the other properties are unchecked.", "properties": {"barrier for holes": {"bar": "missed, with an error in a change of 0.63 eV, where 0.5 was allowed and predicting no change gives 1.03", "least_change_taken_as_resolved": "0.65 eV"}}, "failed": {"barrier for electrons": "an error in a change of 1.63 eV, against a bar of 0.50 and 1.60 for predicting no change"}}, "known_limit": "Against 12 measured cases on GaN and SiC, ten of this method's conduction edges were within about 0.8 eV, as often high as low. MgO's was about 3 eV too low, and that of an oxide of Al and Ti 1.5 eV too high. So a change in the barrier for electrons between insulators was no better than predicting none.", "caveats": ["By our own rule, a cell is partly crystallised if its cations' strongest Bragg peak is over half a perfect crystal's. Glassy ones have 0.15 to 0.4 of it, and some lie between.", "The hybrid's gaps of these glasses can miss those of real films by about 2 eV either way. Silica's is 9.9 eV against a measured 8.9 (Afanas'ev and Stesmans, 2000), and MgO's barriers on GaN are 2.3 eV for holes and 0.1 for electrons, against a measured 1.2 and 2.8 (Supardan and colleagues, 2019)."], "quench_ps": 13.8, "partly_crystallised": false, "density_g_cm3": 7.052, "optical_permittivity_zz": 3.149, "gap_ev": {"r2scan": 3.88, "hse06": 4.985, "dielectric_dependent_pbe0": 6.351, "dielectric_dependent_pbe0_with_vibrations": 6.2}, "cations": {"Lu": {"anions_around": 6.429, "median_bond_angstrom": 2.261}, "Si": {"anions_around": 4.083, "median_bond_angstrom": 1.634}}, "largest_force_left_ev_angstrom": 0.037, "structure_from_learned_potential": {"lattice_angstrom": [[11.397, 0.0, 0.0], [0.0, 11.397, 0.0], [0.0, 0.0, 11.397]], "sites_fractional": [["O", 0.2964, 0.3465, 0.5283], ["O", 0.0316, 0.4588, 0.8738], ["O", 0.7881, 0.5616, 0.7616], ["O", 0.7097, 0.8397, 0.0619], ["O", 0.1661, 0.1514, 0.0225], ["O", 0.066, 0.9507, 0.0854], ["Si", 0.8544, 0.4087, 0.4188], ["Si", 0.7734, 0.8267, 0.2022], ["Lu", 0.2924, 0.3885, 0.1917], ["O", 0.4902, 0.9779, 0.1178], ["Lu", 0.5208, 0.5798, 0.0129], ["O", 0.2731, 0.0993, 0.8399], ["O", 0.145, 0.1662, 0.4968], ["Si", 0.1224, 0.416, 0.7697], ["Si", 0.2461, 0.2109, 0.9249], ["O", 0.1834, 0.2774, 0.2938], ["Lu", 0.5212, 0.8972, 0.9322], ["Si", 0.8734, 0.0685, 0.2978], ["O", 0.9444, 0.2989, 0.4294], ["O", 0.48, 0.4919, 0.1792], ["Lu", 0.3969, 0.6454, 0.2775], ["Lu", 0.6362, 0.7477, 0.4184], ["Lu", 0.9004, 0.9233, 0.9926], ["O", 0.9962, 0.9343, 0.8255], ["O", 0.9182, 0.4045, 0.0726], ["O", 0.7949, 0.1066, 0.4102], ["Lu", 0.1596, 0.9614, 0.4523], ["O", 0.5935, 0.8899, 0.5246], ["O", 0.4774, 0.6528, 0.4507], ["O", 0.0295, 0.9685, 0.5947], ["Lu", 0.4045, 0.8314, 0.5436], ["O", 0.6401, 0.264, 0.1315], ["O", 0.0328, 0.7669, 0.3649], ["O", 0.8059, 0.0762, 0.9683], ["Si", 0.0414, 0.4584, 0.0213], ["O", 0.186, 0.8614, 0.7317], ["Lu", 0.403, 0.0745, 0.7131], ["O", 0.3669, 0.2727, 0.9761], ["O", 0.6395, 0.8644, 0.2623], ["Lu", 0.4991, 0.1614, 0.0651], ["O", 0.732, 0.9216, 0.7271], ["O", 0.904, 0.5084, 0.3293], ["O", 0.5522, 0.4638, 0.8678], ["Si", 0.0484, 0.8771, 0.7026], ["Lu", 0.9612, 0.1318, 0.5302], ["Lu", 0.3787, 0.4177, 0.8307], ["Lu", 0.7283, 0.1293, 0.8084], ["O", 0.424, 0.2577, 0.7019], ["O", 0.5016, 0.273, 0.472], ["O", 0.6022, 0.0908, 0.6429], ["Si", 0.1524, 0.6937, 0.3833], ["O", 0.4173, 0.2433, 0.2333], ["Lu", 0.3164, 0.1714, 0.3933], ["Lu", 0.2726, 0.7069, 0.831], ["O", 0.3351, 0.0133, 0.5411], ["O", 0.8974, 0.7706, 0.1335], ["O", 0.7876, 0.2911, 0.8737], ["O", 0.3692, 0.6952, 0.6653], ["O", 0.9839, 0.7553, 0.6549], ["O", 0.844, 0.7572, 0.9072], ["O", 0.349, 0.864, 0.9122], ["O", 0.001, 0.0355, 0.3558], ["Lu", 0.5626, 0.3521, 0.2769], ["Lu", 0.8542, 0.3866, 0.725], ["O", 0.4865, 0.7455, 0.1257], ["O", 0.7548, 0.7011, 0.5487], ["O", 0.201, 0.3126, 0.8332], ["O", 0.7225, 0.3636, 0.3856], ["Si", 0.726, 0.7234, 0.9746], ["O", 0.8336, 0.1909, 0.6524], ["Lu", 0.0891, 0.7625, 0.1265], ["Si", 0.6163, 0.9479, 0.6514], ["O", 0.8295, 0.9572, 0.2217], ["Si", 0.4274, 0.3308, 0.5813], ["O", 0.1216, 0.5756, 0.4616], ["O", 0.3531, 0.5704, 0.9369], ["O", 0.8672, 0.4798, 0.5412], ["O", 0.2372, 0.0346, 0.2997], ["Lu", 0.8114, 0.248, 0.0525], ["O", 0.4322, 0.8408, 0.3232], ["O", 0.0314, 0.5888, 0.0789], ["Lu", 0.1769, 0.9478, 0.9207], ["O", 0.7173, 0.6044, 0.0513], ["Lu", 0.1224, 0.3569, 0.459], ["O", 0.453, 0.4626, 0.6311], ["O", 0.047, 0.3679, 0.6619], ["O", 0.2118, 0.6851, 0.2527], ["O", 0.2222, 0.5114, 0.7322], ["O", 0.161, 0.3998, 0.0623], ["Lu", 0.687, 0.2229, 0.5303], ["Lu", 0.8149, 0.7414, 0.724], ["Lu", 0.6183, 0.5234, 0.7105], ["Lu", 0.1044, 0.1169, 0.1974], ["O", 0.7799, 0.7114, 0.2969], ["Lu", 0.8667, 0.5776, 0.1619], ["O", 0.4973, 0.9072, 0.7221], ["O", 0.6097, 0.7244, 0.8909], ["O", 0.1435, 0.7648, 0.956], ["O", 0.2401, 0.773, 0.4647], ["O", 0.5483, 0.0835, 0.8942], ["Si", 0.5062, 0.8659, 0.2052], ["Lu", 0.9185, 0.6515, 0.4726], ["O", 0.6772, 0.3654, 0.6489], ["Lu", 0.3165, 0.563, 0.5459], ["O", 0.3138, 0.4932, 0.3483], ["O", 0.91, 0.1642, 0.198]]}, "structure_after_r2scan": {"lattice_angstrom": [[11.922, -0.082, -0.095], [-0.082, 11.228, -0.13], [-0.095, -0.13, 11.072]], "sites_fractional": [["O", 0.3101, 0.3402, 0.5171], ["O", 0.0319, 0.4527, 0.8649], ["O", 0.7845, 0.5634, 0.7701], ["O", 0.7058, 0.838, 0.0628], ["O", 0.1633, 0.1536, 0.0234], ["O", 0.0558, 0.9546, 0.0835], ["Si", 0.864, 0.4058, 0.4148], ["Si", 0.7693, 0.8259, 0.2054], ["Lu", 0.2954, 0.3825, 0.1847], ["O", 0.5007, 0.9831, 0.1194], ["Lu", 0.522, 0.5764, 0.0195], ["O", 0.2709, 0.0999, 0.8387], ["O", 0.15, 0.1635, 0.4942], ["Si", 0.124, 0.4098, 0.7624], ["Si", 0.2433, 0.2116, 0.927], ["O", 0.1915, 0.2712, 0.2863], ["Lu", 0.5195, 0.8931, 0.9283], ["Si", 0.8775, 0.0693, 0.304], ["O", 0.9588, 0.3033, 0.4182], ["O", 0.4784, 0.4946, 0.1868], ["Lu", 0.383, 0.654, 0.2705], ["Lu", 0.6351, 0.7301, 0.4184], ["Lu", 0.8926, 0.9296, 0.9965], ["O", 0.9932, 0.9284, 0.8324], ["O", 0.9263, 0.4021, 0.0719], ["O", 0.8079, 0.1113, 0.4207], ["Lu", 0.1541, 0.9573, 0.4577], ["O", 0.5967, 0.8831, 0.5171], ["O", 0.4723, 0.6508, 0.4424], ["O", 0.0289, 0.9755, 0.6015], ["Lu", 0.4095, 0.8341, 0.5345], ["O", 0.6382, 0.2671, 0.1353], ["O", 0.0418, 0.771, 0.3752], ["O", 0.7984, 0.0812, 0.968], ["Si", 0.0411, 0.4618, 0.0182], ["O", 0.1699, 0.8499, 0.7334], ["Lu", 0.4087, 0.0704, 0.7263], ["O", 0.3583, 0.2764, 0.9848], ["O", 0.6364, 0.8539, 0.2657], ["Lu", 0.4993, 0.1668, 0.0648], ["O", 0.7287, 0.9224, 0.7271], ["O", 0.9016, 0.5103, 0.3235], ["O", 0.5438, 0.445, 0.8821], ["Si", 0.0397, 0.8749, 0.7036], ["Lu", 0.9716, 0.1469, 0.5418], ["Lu", 0.3743, 0.4165, 0.8298], ["Lu", 0.7223, 0.1414, 0.8076], ["O", 0.426, 0.2555, 0.7005], ["O", 0.5159, 0.2804, 0.4726], ["O", 0.6063, 0.0919, 0.6378], ["Si", 0.1517, 0.6871, 0.3847], ["O", 0.4216, 0.2412, 0.2368], ["Lu", 0.3152, 0.1598, 0.393], ["Lu", 0.278, 0.7122, 0.8303], ["O", 0.3371, 0.013, 0.542], ["O", 0.892, 0.776, 0.1376], ["O", 0.7845, 0.3022, 0.8819], ["O", 0.3689, 0.7016, 0.6635], ["O", 0.9702, 0.7571, 0.6477], ["O", 0.8366, 0.7581, 0.9098], ["O", 0.3528, 0.8817, 0.8946], ["O", 0.9999, 0.0334, 0.3596], ["Lu", 0.5627, 0.3552, 0.2847], ["Lu", 0.8583, 0.3928, 0.7306], ["O", 0.483, 0.75, 0.1174], ["O", 0.7525, 0.6887, 0.5468], ["O", 0.2021, 0.3133, 0.8334], ["O", 0.7353, 0.3584, 0.3822], ["Si", 0.7215, 0.7204, 0.9713], ["O", 0.8368, 0.1971, 0.6582], ["Lu", 0.0821, 0.7679, 0.131], ["Si", 0.6183, 0.9475, 0.6469], ["O", 0.8171, 0.961, 0.2291], ["Si", 0.4342, 0.3306, 0.5788], ["O", 0.1193, 0.5682, 0.4604], ["O", 0.3626, 0.5766, 0.9331], ["O", 0.8747, 0.4777, 0.5437], ["O", 0.2254, 0.0237, 0.2977], ["Lu", 0.8069, 0.2517, 0.0624], ["O", 0.4294, 0.8499, 0.3195], ["O", 0.0205, 0.5983, 0.0639], ["Lu", 0.1726, 0.9495, 0.9219], ["O", 0.7126, 0.6017, 0.0521], ["Lu", 0.1339, 0.3575, 0.4513], ["O", 0.4558, 0.4661, 0.6345], ["O", 0.0514, 0.3508, 0.653], ["O", 0.2015, 0.6829, 0.2477], ["O", 0.22, 0.5072, 0.7251], ["O", 0.1593, 0.4145, 0.0631], ["Lu", 0.6941, 0.2229, 0.5287], ["Lu", 0.8093, 0.7441, 0.7214], ["Lu", 0.619, 0.5136, 0.7308], ["Lu", 0.098, 0.1154, 0.2005], ["O", 0.7812, 0.7105, 0.3007], ["Lu", 0.8651, 0.5796, 0.1535], ["O", 0.505, 0.9047, 0.7165], ["O", 0.6097, 0.7162, 0.8834], ["O", 0.1692, 0.7707, 0.9741], ["O", 0.248, 0.7619, 0.4624], ["O", 0.5429, 0.0855, 0.89], ["Si", 0.5097, 0.8686, 0.2058], ["Lu", 0.9145, 0.6551, 0.4691], ["O", 0.6826, 0.3613, 0.658], ["Lu", 0.3204, 0.564, 0.5419], ["O", 0.3035, 0.4981, 0.3416], ["O", 0.9116, 0.1619, 0.1987]]}, "run_times": ["r²SCAN and HSE06 on the channel's crystal in our DFT code (4 atoms): 11 s on 16 vCPUs (Intel Xeon).", "melt, quench and vibrations of the glass with PET-MAD, 6 runs (106 atoms): 915 to 2,769 s each on 4 vCPUs (AMD EPYC, Intel Xeon).", "r²SCAN relaxation of the glass in our DFT code, 6 runs (106 atoms): 252 to 762 s each on 16 vCPUs (AMD EPYC, Intel Xeon).", "levels of the glass in our DFT code, once with HSE06 and twice with dielectric-dependent PBE0, 6 runs (106 atoms): 599 to 794 s each on 16 vCPUs (Intel Xeon).", "melt and quench of the insulator on the channel with PET-MAD, 10 runs (283 atoms): 1,210 to 1,611 s each on 16 vCPUs (AMD EPYC).", "r²SCAN relaxation of the stack in our DFT code, 10 runs (373 atoms): 487 to 1,482 s each on 16 vCPUs (AMD EPYC, Intel Xeon)."]}